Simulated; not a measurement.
{"formula": "La2Co2Ge2N", "space_group": "C2/m", "property": "relaxed structure and formation energy", "method": {"name": "r²SCAN", "program": "dft", "known_error": "On magnetic metals in our tests, it missed measured formation enthalpies by 0.08 eV per atom and volumes by 2% on average. Its competing phases and elements may have used any of our builds. Put on one zero, their energies agreed within 0.13 meV per atom in nine of ten, but about one magnetic run in fifty ended in another state."}, "notes": ["A learned potential took the relaxation's first steps, and DFT finished it. No distortion of lower symmetry was looked for, except any that an order of spins or orbitals brings, so the crystal may be unstable against one.", "The hull is built from a list of measured and predicted phases of these elements, in the same method. Most of those were relaxed by a learned potential and then loosely by DFT, which in a few left the potential's cell as it was.", "In our tests the cohesive energies of 22 transition metals missed by 0.4 eV per atom on average, and a compound carries its elements' errors in proportion.", "The states at the Fermi level are averaged over about 0.1 eV.", "Our list of phases has no other structure of this formula, so none was compared.", "A non-collinear magnetic order, of which none was calculated, may be lower.", "r²SCAN can give a metal moments that are too large, or that the real one lacks, and can choose the wrong order."], "caution": "Some of these results are doubtful; see the notes after them.", "structure": {"cell": {"a": 11.266, "b": 4.009, "c": 7.102, "beta": 127.53}, "sites": [["La", "4i", 0.4478, 0, 0.7152], ["Co", "4i", 0.1872, 0, 0.0782], ["Ge", "4i", 0.1777, 0, 0.7328], ["N", "2a", 0, 0, 0]], "relaxed_in": "r²SCAN", "before_relaxation": {"source": "a calculated one from the Alexandria database", "space_group": "C2/m", "cell": {"a": 11.277, "b": 3.984, "c": 7.115, "beta": 127.22}, "sites": [["La", "4i", 0.445, 0, 0.7121], ["Co", "4i", 0.1852, 0, 0.0713], ["Ge", "4i", 0.1786, 0, 0.7295], ["N", "2a", 0, 0, 0]]}}, "values": {"formation_energy_eV_per_atom": -0.763, "energy_above_hull_meV_per_atom": 58, "cohesive_energy_eV_per_atom": 5.03, "band_gap_eV": 0.0, "states_at_fermi_level_per_eV_per_atom": 0.42, "unenhanced_sommerfeld_coefficient_mJ_per_K2_per_mol_of_atoms": 0.98, "density_g_per_cm3": 7.25, "volume_Å3_per_atom": 18.17, "magnetic_order": "ferromagnetic", "kind_of_order_is_decided_in_this_method": false, "net_moment_μB_per_formula_unit": 2.38, "dimensions_of_bonding": 3, "is_polar": false, "nearest_neighbours_Å": {"Co–N": 1.82, "Co–Ge": 2.38, "La–N": 2.65}, "neighbours": {"La": "2 N at 2.65 Å (98° apart), 6 Co at 3.08 to 3.59 Å, 6 Ge at 3.12 to 3.61 Å and 2 La at 3.46 and 3.89 Å", "Co": "1 N at 1.82 Å, 3 Ge (2 at 2.38 and 1 at 2.39 Å), 2 Co at 3.03 Å and 5 La (2 at 3.08, 2 at 3.35 and 1 at 3.42 Å)", "Ge": "3 Co (2 at 2.38 and 1 at 2.39 Å) and 5 La (1 at 3.12, 2 at 3.22 and 2 at 3.26 Å) [1 more La at 3.61 Å]", "N": "2 Co at 1.82 Å (180° apart) and 4 La at 2.65 Å [NCo₂La₄ octahedron, angles 82 to 98°]"}, "shortest_distances_of_other_pairs_Å": {"Ge–Ge": 3.29}, "lowest_mixture_of_other_formulas": [{"formula": "LaCo2Ge2", "space_group": "I4/mmm", "share_of_atoms": 0.714, "formation_energy_eV_per_atom": -0.537, "structure_is_from": "the Materials Project"}, {"formula": "LaN", "space_group": "I4mm", "share_of_atoms": 0.286, "formation_energy_eV_per_atom": -1.531, "structure_is_from": "our own calculations"}], "energy_above_that_mixture_meV_per_atom": 58}, "notes_on_the_results": {"notes": ["The formation energy is relative to double hcp La, ferromagnetic fcc Co (lower in r²SCAN than its usual form), diamond Ge and N₂ molecules.", "The LaN in the mixture lies 12 meV per atom below a measured form, which is in space group Fm-3m (COD 1537959).", "The magnetic order is undecided, since the lowest states are too close to rank with confidence."]}, "run_times": {"relaxation_and_ground_state": ["The learned potential PET-OMat, first guess at the structure, which DFT may not use (7 atoms): 7 s on 4 vCPUs (AMD EPYC).", "r²SCAN single point, 2 runs (7 atoms): 12 s (72 k-points, spin-polarised) and 16 s (360 k-points, light settings) on 4 vCPUs (AMD EPYC).", "r²SCAN single point, 19 runs (spin-polarised): from 10 s (7 atoms, 360 k-points, light settings) to 67 s (14 atoms, 384 k-points) on 16 vCPUs (AMD EPYC), summing to 6.6 min.", "r²SCAN relaxation, 4 runs (spin-polarised): from 16 s (7 atoms, 300 k-points, 7 steps) to 72 s (28 atoms, 72 k-points, 7 steps) on 16 vCPUs (AMD EPYC), summing to 3.0 min.", "r²SCAN single point with band energies (7 atoms, 768 k-points, bands at 482 k-points, spin-polarised): 29 s on 16 vCPUs (AMD EPYC).", "Together these used 2.7 vCPU-hours."]}}